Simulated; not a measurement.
{"formula": "SiS2", "space_group": "Ibam", "property": "Seebeck coefficient against doping and temperature", "of": {"carriers": "holes"}, "method": {"name": "Boltzmann equation at a constant relaxation time, on HSE06's bands with spin–orbit coupling, as our own script fitted them to its levels and r²SCAN's", "program": "The DFT code and BoltzTraP2 26.3.1", "known_error": "In our only tests with gaps over 1 eV in r²SCAN, on three oxides and TiCoSb, whose gaps reach 2.2 eV, it fell short of all 14 measured coefficients, typically by a third."}, "notes": ["BoltzTraP2 interpolated the bands from 229 k-points that symmetry leaves distinct, and misses further points near the edges by about 1 meV.", "Each mass is that of one parabolic band with as many holes and the same conductivity or Seebeck coefficient.", "The values without an axis are for grains of all orientations side by side.", "While one sign of carrier conducts, the coefficient depends on how the relaxation time changes with energy, and not on its length. The second set of values has scattering in proportion to the density of states, which in doped crystals missed measurements by more, nearly always falling short, and sometimes had the wrong sign.", "The highest power factor is sought among the dopings of 10¹⁷ to 10²¹ per cm³ that give the coefficient the carriers' own sign, and leave the Fermi level within 0.5 eV of the gap.", "Doping only moves the Fermi level in the static crystal's bands, which is crude at 10²¹ per cm³. Phonon drag and polarons are left out, and whether the crystal can be so doped or so heated isn't calculated.", "The remaining notes are on the crystal's structure and ground state.", "The crystal lies 7 meV per atom above another structure of this formula, one from the Materials Project in space group P2_1/c, whose strongest bonds, judged by their lengths, form layers.", "A real form can lie above another if it is made at high pressure or temperature. DFT can also misrank two forms, as r²SCAN puts rutile above anatase, and hcp Co above bcc.", "The gap in r²SCAN+rVV10 is typically 20 to 30% too narrow, by our tests."], "values": {"net_doping_per_cm3": [1e+18, 1e+19, 1e+20, 1e+21], "seebeck_coefficient_microvolt_per_K": {"300 K": [636, 438, 244, 76], "600 K": [712, 513, 316, 127], "900 K": [750, 552, 354, 159]}, "seebeck_coefficient_with_scattering_by_density_of_states_microvolt_per_K": {"300 K": [585, 388, 204, 68], "600 K": [684, 486, 291, 113], "900 K": [729, 530, 333, 143]}, "seebeck_coefficient_by_axis_microvolt_per_K": {"a": {"300 K": [635, 438, 244, 74], "600 K": [708, 510, 312, 121], "900 K": [742, 544, 346, 149]}, "b": {"300 K": [583, 385, 190, 47], "600 K": [666, 468, 273, 112], "900 K": [728, 531, 335, 163]}, "c": {"300 K": [644, 446, 252, 79], "600 K": [718, 520, 322, 132], "900 K": [757, 559, 361, 166]}}, "conductivity_over_relaxation_time_1e18_per_ohm_m_s": {"300 K": [0.016, 0.16, 1.6, 15], "600 K": [0.015, 0.15, 1.5, 14], "900 K": [0.014, 0.14, 1.4, 13]}, "conductivity_over_relaxation_time_by_axis_1e18_per_ohm_m_s": {"a": {"300 K": [0.02, 0.2, 2.0, 18], "600 K": [0.019, 0.19, 1.9, 17], "900 K": [0.017, 0.17, 1.7, 16]}, "b": {"300 K": [0.0036, 0.036, 0.32, 1.5], "600 K": [0.0022, 0.022, 0.21, 1.5], "900 K": [0.0018, 0.018, 0.17, 1.5]}, "c": {"300 K": [0.024, 0.24, 2.4, 24], "600 K": [0.024, 0.24, 2.4, 23], "900 K": [0.023, 0.23, 2.3, 23]}}, "fermi_level_below_the_valence_band_top_eV": {"300 K": [-0.13, -0.07, 0.0, 0.11], "600 K": [-0.31, -0.19, -0.06, 0.1], "900 K": [-0.51, -0.33, -0.14, 0.08]}, "conductivity_mass_in_electron_masses": {"300 K": [1.7, 1.8, 1.8, 1.9], "600 K": [1.9, 1.9, 1.9, 2.0], "900 K": [2.0, 2.0, 2.0, 2.1]}, "seebeck_mass_in_electron_masses": {"300 K": [3.0, 3.0, 3.0, 2.6], "600 K": [2.7, 2.7, 2.7, 2.4], "900 K": [2.4, 2.4, 2.4, 2.2]}, "highest_power_factor_over_relaxation_time_1e10_W_per_m_K2_s": {"300 K": 12, "600 K": 24, "900 K": 34}, "doping_at_that_power_factor_per_cm3": {"300 K": 3e+20, "600 K": 6e+20, "900 K": 9e+20}, "seebeck_coefficient_at_that_power_factor_microvolt_per_K": {"300 K": 152, "600 K": 166, "900 K": 172}, "gap_of_these_bands_eV": 3.84}, "structure": {"cell": {"a": 5.538, "b": 9.543, "c": 5.524}, "sites": [["Si", "4a", 0, 0, 0.25], ["S", "8j", 0.2109, 0.1184, 0]], "relaxed_in": "r²SCAN+rVV10", "starting_structure": "a measured one from the Crystallography Open Database"}, "ground_state": {"method": "r²SCAN+rVV10", "program": "dft", "energy_above_hull_meV_per_atom": 7, "magnetic_order": "none"}, "notes_on_the_results": {"notes": ["The bands are r²SCAN's, corrected by a fit to HSE06's own levels at 59 k-points. Near the edges the fit misses a point that is left out of it by about 1 meV, on average.", "The bands have a gap of 3.84 eV, against a gap of 3.13 eV in r²SCAN with spin–orbit coupling.", "Within 0.3 eV of their top, the valence bands have maxima at a point near k = (0.55, 0, 0) (2 valleys). Here k is in the reciprocal axes of the conventional cell. Valleys with a barrier of under 15 meV between them count as one."]}, "run_times": {"this_property": ["r²SCAN single point, 2 runs (6 atoms): 3 s (72 k-points) and 6 s (245 k-points) on 4 vCPUs (AMD EPYC).", "r²SCAN single point with band energies, 2 runs (6 atoms, 72 k-points): 5 s (bands at 18 k-points) and 7 s (bands at 97 k-points) on 4 vCPUs.", "r²SCAN+SOC single point with band energies, 3 runs (6 atoms, 72 k-points): from 11 s (bands at 48 k-points) to 19 s (bands at 153 k-points) on 16 vCPUs, summing to 48 s.", "r²SCAN+SOC single point with band energies, 2 runs (6 atoms, 72 k-points): 19 s (bands at 19 k-points) and 24 s (bands at 11 k-points) on 4 vCPUs.", "Gaussian-process model of a hybrid's correction to the bands, 3 runs: 1 s each on 4 vCPUs (AMD EPYC), summing to 3 s.", "HSE06+SOC single point with band energies, 2 runs (6 atoms, 32 k-points, light settings): 3.0 min (bands at 20 k-points) and 3.2 min (bands at 28 k-points) on 16 vCPUs (AMD EPYC).", "BoltzTraP2, band interpolation and Boltzmann transport (6 atoms, 6 bands, 229 irreducible k-points): 5 s on 4 vCPUs (AMD EPYC).", "BoltzTraP2, band interpolation and search for valleys (6 atoms, 6 bands, 229 irreducible k-points): 2 s on 4 vCPUs (AMD EPYC).", "Together these used 1.9 vCPU-hours."]}}